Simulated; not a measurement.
{"material": "amorphous SiO₂/largely crystalline HfO₂ with an oxide layer of Tb, at 10.9×10¹⁴ cations/cm²", "family": "thinner and thicker dipole layers between amorphous silica and largely crystalline hafnia", "design": {"dopant": "Tb", "codopant": null, "share": 50, "cations": 12}, "added_cations_1e14_per_cm2": {"Tb": 10.88}, "method": "Learned potentials made this structure. NEP89 quenched the two films, and PET-MAD relaxed them, and then, with every mass set to 25 u, melted the middle of the stack at 5000 K, held it at 3200 K for 4.5 ps, cooled it to 1400 K in 9 ps and then to 100 K, and relaxed it. r²SCAN in our DFT code at 500 eV (PAW, Γ point, dipole correction) then relaxed it for up to 12 steps, towards 0.12 eV/Å. Atoms tagged 0 stayed where the potentials put them, and those tagged 2 moved as one body. The undoped stacks' and crystalline oxides' values were calculated beforehand in our DFT code, with the same PAW files. A threshold shift is the vacuum step of a blank, which is the same stack with a layer of HfO₂, less this stack's. The learned potential is poor for open 4f shells, so it melted Y in place of Tb, and only the DFT relaxation tells the two apart. There Tb is trivalent, with its 4f electrons held in the core, so their levels are left out of the gap. The blank's layer has as many cations as this one. What HSE06 adds to the blank is taken from a blank with eight. No cell was tested for whether bonds still join the silica to the hafnia.", "check_against_measurements": "At this dose the method failed its check. With La, Al and Y, mean shifts from the blank were 0.37 V off, where predicting no shift gives 0.29, though the three came out in the measured order. From the stack with no layer, which wasn't the check's zero, they were 0.20 V off. The measured values were interpolated or scaled from other doses, and the other elements and quantities are unchecked at this one. No measured shift was compared for Tb.", "limits": "There is no silicon channel, gate metal or fixed charge, and the layer was put at the interface by hand. The potentials have no explicit long-range electrostatics. PET-MAD's energies favour large dipoles more than r²SCAN's do, so it probably exaggerates differences between layers. The slab's free faces can set its gap. The melt's height is fixed by an assumed volume for each oxide, which the added thickness mostly repeats.", "note": "This is one small glass. Its step scatters from glass to glass by 0.6 to 1.2 V, depending on the layer, so only the mean of many is a prediction. A state's shares are as our DFT code divides it among the atoms, and another division would give other shares.", "caution": "Some of these results are doubtful; see the notes after them.", "zero_of_the_shifts": "The blank only adds HfO₂ to HfO₂, which should shift nothing, yet its vacuum step lies 0.41 ± 0.05 V from that of the stack with no layer, for an unknown cause. So the zero of these shifts is unsure by about that much, and those from the blank were mostly more negative than the measured ones.", "threshold_shift_of_all_cells_V": {"mean": -0.633, "standard_error": 0.089, "cells": 128, "mean_from_the_stack_with_no_layer": -0.223}, "r2SCAN": {"vacuum_step_hafnia_less_silica_eV": -2.225, "slab_gap_eV": 3.986, "highest_filled_state_shares": {"O": 0.95, "Si": 0.03, "Hf": 0.0, "Tb": 0.01}, "lowest_empty_state_shares": {"O": 0.44, "Si": 0.0, "Hf": 0.49, "Tb": 0.07}, "threshold_shift_V": 0.242, "largest_force_left_eV_per_angstrom": 0.262, "dopants": {"Tb": {"effective_coordination_number": 5.54, "oxygen_bond_angstrom": 2.302, "share_of_its_oxygens_on_Si": 0.57, "share_of_its_oxygens_on_Hf": 0.35}}, "Si_O_Si_bridges": 37, "oxygens_on_one_Si": 22, "O_O_bonds": 0}, "structure_from_the_learned_potentials": {"cell_angstrom": [10.5, 10.5, 30.0], "elements": "O O O O Si O Si O O O O O Si O O Si Si Si O Si Si O O O Si O Si O O Si O O O Si O O O O O Si Si O O Si O O O O O Si Si O O O O O O Si Si O Si O O O Si Si O O Si O O Si O O Hf Hf O O O O O O O O O Hf Hf O Hf O Hf Hf Hf Hf O O Hf O Hf O O O O O O O O Hf Hf O Hf Hf Hf O O O Hf O O O O O O Hf O Hf O O O O O O Hf Hf O O O Hf O O O O Hf Hf O Tb O Tb Tb Tb Tb Tb O O O Tb O O Tb O O O O O O O O O Tb Tb O Tb Tb O", "tags": "101100001101111010111001000011101101111100010001011101000000111001010010112112121122211212111222212212111212222211222221211211111212212111122212111111111111111111111111111111", "positions_angstrom": [[8.0, 9.975, 14.478], [8.443, 6.073, 7.61], [5.239, 6.231, 9.936], [5.229, 9.976, 11.659], [9.724, 2.888, 8.091], [2.887, 0.908, 7.796], [4.263, 3.494, 6.763], [10.034, 6.24, 5.6], [4.237, 8.683, 9.583], [0.827, 9.146, 9.879], [4.219, 4.968, 6.097], [0.963, 5.772, 12.308], [3.546, 1.773, 9.022], [9.718, 6.17, 10.357], [3.511, 5.417, 12.681], [7.697, 0.242, 5.621], [4.739, 0.38, 12.918], [8.454, 5.959, 5.977], [0.178, 1.087, 11.728], [2.334, 2.169, 15.092], [6.344, 5.544, 10.903], [3.634, 6.554, 7.958], [2.22, 6.694, 5.794], [2.717, 6.692, 10.447], [1.938, 1.7, 6.709], [7.77, 4.581, 5.386], [6.352, 8.117, 5.88], [4.83, 7.526, 5.736], [7.529, 5.045, 9.848], [5.218, 9.908, 10.057], [8.494, 2.095, 12.15], [3.028, 2.708, 6.008], [8.905, 8.777, 8.735], [8.893, 5.496, 9.081], [8.655, 2.882, 6.904], [9.345, 2.007, 9.453], [8.971, 5.03, 12.755], [5.759, 4.18, 11.597], [2.76, 2.088, 10.374], [9.712, 2.197, 11.052], [7.491, 9.409, 8.264], [9.236, 10.458, 5.177], [0.541, 7.594, 7.695], [2.446, 6.45, 12.022], [6.641, 9.567, 5.148], [3.904, 3.24, 8.356], [10.012, 4.357, 8.726], [6.742, 9.707, 9.633], [6.643, 8.289, 7.463], [3.968, 7.066, 9.456], [8.525, 3.08, 16.113], [2.481, 7.859, 12.845], [7.672, 0.173, 7.255], [9.56, 3.156, 14.867], [0.144, 10.117, 7.462], [0.609, 8.67, 5.294], [5.844, 3.1, 6.592], [0.024, 8.908, 8.543], [0.727, 7.261, 6.094], [7.322, 1.73, 5.069], [10.096, 5.161, 11.601], [2.204, 3.095, 13.769], [0.966, 1.324, 15.432], [1.306, 0.767, 5.537], [0.179, 10.134, 5.832], [6.574, 9.536, 15.017], [0.671, 2.4, 7.51], [5.009, 5.963, 16.781], [3.73, 6.478, 6.361], [7.495, 7.1, 5.335], [4.814, 0.835, 9.418], [7.357, 3.101, 5.975], [4.918, 8.859, 21.284], [2.595, 0.992, 18.109], [7.386, 7.17, 24.503], [0.965, 3.485, 20.774], [0.497, 5.022, 17.224], [8.534, 1.92, 24.931], [4.673, 0.043, 19.37], [8.86, 3.672, 23.118], [7.077, 2.608, 15.548], [10.169, 0.215, 19.2], [3.284, 5.417, 24.928], [0.886, 3.668, 22.925], [0.847, 8.92, 24.884], [0.897, 0.2, 20.837], [8.669, 1.876, 19.442], [8.536, 8.918, 24.931], [6.307, 3.804, 20.708], [6.135, 3.672, 22.918], [3.76, 8.632, 19.571], [4.273, 0.35, 17.039], [3.784, 2.204, 19.431], [7.387, 3.67, 24.504], [3.29, 8.924, 24.927], [6.094, 8.922, 24.872], [4.726, 8.922, 23.398], [4.925, 1.978, 21.162], [9.978, 8.921, 23.409], [3.289, 1.921, 24.927], [7.449, 3.45, 18.958], [3.606, 3.67, 23.11], [3.968, 8.76, 17.494], [10.088, 6.754, 14.736], [7.45, 8.805, 20.855], [3.61, 7.171, 23.118], [3.59, 1.193, 15.396], [4.726, 1.922, 23.398], [7.389, 0.169, 24.504], [0.845, 1.922, 24.886], [9.977, 1.922, 23.41], [2.139, 3.669, 24.508], [6.218, 0.169, 20.753], [2.456, 6.912, 19.395], [8.859, 7.174, 23.113], [6.089, 5.421, 24.875], [2.139, 7.17, 24.509], [6.136, 7.169, 22.916], [0.888, 7.173, 22.924], [5.122, 5.451, 21.374], [3.609, 0.173, 23.111], [2.253, 3.662, 19.155], [7.556, 0.158, 19.149], [2.144, 0.17, 24.51], [2.129, 9.121, 20.649], [6.357, 7.014, 20.886], [9.121, 2.066, 17.261], [10.129, 1.896, 21.274], [7.393, 1.921, 21.002], [0.842, 5.425, 24.876], [5.292, 7.324, 19.206], [8.532, 5.423, 24.928], [4.723, 5.42, 23.4], [5.88, 7.78, 17.291], [6.093, 1.923, 24.871], [10.138, 8.957, 21.237], [0.265, 5.402, 21.104], [0.919, 7.299, 20.682], [10.087, 7.358, 19.209], [8.862, 0.17, 23.118], [0.888, 0.17, 22.929], [6.137, 0.17, 22.918], [8.8, 8.995, 19.41], [9.973, 5.424, 23.404], [4.902, 3.936, 19.259], [3.632, 3.105, 12.062], [6.381, 5.126, 14.39], [7.96, 6.624, 13.839], [4.591, 6.265, 14.466], [9.735, 0.87, 13.843], [7.036, 3.32, 13.24], [1.599, 9.955, 11.682], [5.266, 9.99, 14.176], [8.212, 4.584, 16.743], [5.335, 1.896, 12.947], [0.878, 2.325, 17.563], [7.712, 7.787, 18.115], [10.473, 3.642, 11.198], [0.676, 4.828, 14.935], [5.03, 2.013, 17.704], [6.14, 9.839, 16.585], [10.144, 3.376, 19.277], [6.364, 7.849, 15.123], [7.601, 5.536, 20.456], [2.334, 3.387, 16.258], [0.391, 9.61, 13.502], [3.161, 0.577, 12.754], [2.464, 6.292, 15.465], [1.202, 8.075, 14.67], [2.597, 5.441, 17.648], [6.793, 6.629, 12.022], [6.033, 3.897, 17.218], [9.184, 5.337, 18.58], [2.185, 1.75, 20.796]]}, "structure_after_r2SCAN": {"cell_angstrom": [10.5, 10.5, 30.0], "elements": "O O O O Si O Si O O O O O Si O O Si Si Si O Si Si O O O Si O Si O O Si O O O Si O O O O O Si Si O O Si O O O O O Si Si O O O O O O Si Si O Si O O O Si Si O O Si O O Si O O Hf Hf O O O O O O O O O Hf Hf O Hf O Hf Hf Hf Hf O O Hf O Hf O O O O O O O O Hf Hf O Hf Hf Hf O O O Hf O O O O O O Hf O Hf O O O O O O Hf Hf O O O Hf O O O O Hf Hf O Tb O Tb Tb Tb Tb Tb O O O Tb O O Tb O O O O O O O O O Tb Tb O Tb Tb O", "tags": "101100001101111010111001000011101101111100010001011101000000111001010010112112121122211212111222212212111212222211222221211211111212212111122212111111111111111111111111111111", "positions_angstrom": [[8.228, 10.285, 14.346], [8.443, 6.073, 7.61], [5.301, 6.578, 10.004], [4.941, 10.035, 11.49], [9.724, 2.888, 8.091], [2.887, 0.908, 7.796], [4.263, 3.494, 6.763], [10.034, 6.24, 5.6], [4.165, 8.835, 9.343], [0.82, 9.161, 9.874], [4.219, 4.968, 6.097], [1.012, 5.891, 12.256], [3.613, 1.744, 8.965], [9.835, 6.255, 10.268], [3.539, 5.581, 12.553], [7.697, 0.242, 5.621], [4.747, 0.477, 12.809], [8.454, 5.959, 5.977], [0.334, 1.242, 11.652], [2.664, 2.366, 14.896], [6.327, 5.739, 10.934], [3.634, 6.554, 7.958], [2.22, 6.694, 5.794], [2.711, 6.831, 10.351], [1.938, 1.7, 6.709], [7.77, 4.581, 5.386], [6.352, 8.117, 5.88], [4.83, 7.526, 5.736], [7.566, 5.284, 9.928], [5.195, 9.967, 9.91], [8.632, 2.216, 12.106], [3.028, 2.708, 6.008], [8.902, 8.766, 8.725], [8.936, 5.557, 9.07], [8.655, 2.882, 6.904], [9.358, 2.033, 9.453], [8.977, 5.136, 12.62], [5.698, 4.304, 11.404], [2.847, 1.876, 10.362], [9.825, 2.304, 11.002], [7.491, 9.409, 8.264], [9.236, 10.458, 5.177], [0.541, 7.594, 7.695], [2.465, 6.619, 11.926], [6.641, 9.567, 5.148], [3.904, 3.24, 8.356], [10.012, 4.357, 8.726], [6.746, 9.662, 9.658], [6.643, 8.289, 7.463], [3.967, 7.214, 9.384], [8.86, 3.395, 15.766], [2.514, 8.02, 12.737], [7.672, 0.173, 7.255], [10.106, 3.42, 14.746], [0.144, 10.117, 7.462], [0.609, 8.67, 5.294], [5.844, 3.1, 6.592], [0.024, 8.908, 8.543], [0.727, 7.261, 6.094], [7.322, 1.73, 5.069], [10.164, 5.27, 11.529], [2.382, 3.268, 13.575], [1.364, 1.479, 15.332], [1.306, 0.767, 5.537], [0.179, 10.134, 5.832], [6.827, 9.728, 14.797], [0.671, 2.4, 7.51], [5.216, 6.284, 16.559], [3.73, 6.478, 6.361], [7.495, 7.1, 5.335], [4.986, 0.912, 9.215], [7.357, 3.101, 5.975], [5.074, 9.209, 20.986], [2.847, 1.371, 17.826], [7.54, 7.533, 24.173], [1.111, 3.85, 20.471], [0.792, 5.222, 16.988], [8.688, 2.283, 24.601], [4.858, 0.342, 19.082], [9.014, 4.035, 22.788], [7.515, 2.778, 15.138], [10.324, 0.57, 18.873], [3.438, 5.78, 24.598], [1.04, 4.03, 22.595], [1.001, 9.283, 24.554], [1.038, 0.569, 20.504], [8.819, 2.26, 19.089], [8.689, 9.281, 24.601], [6.453, 4.212, 20.298], [6.289, 4.035, 22.588], [3.906, 8.966, 19.304], [4.555, 0.655, 16.844], [3.954, 2.578, 19.125], [7.54, 4.033, 24.174], [3.444, 9.287, 24.597], [6.248, 9.285, 24.542], [4.88, 9.285, 23.068], [5.063, 2.346, 20.837], [10.132, 9.284, 23.079], [3.443, 2.284, 24.597], [7.647, 3.898, 18.548], [3.759, 4.033, 22.78], [4.114, 9.078, 17.239], [10.305, 6.923, 14.659], [7.609, 9.176, 20.558], [3.764, 7.534, 22.788], [4.066, 1.6, 15.187], [4.879, 2.285, 23.067], [7.543, 0.532, 24.174], [0.999, 2.285, 24.556], [10.131, 2.284, 23.08], [2.293, 4.032, 24.178], [6.386, 0.536, 20.426], [2.632, 7.24, 19.145], [9.012, 7.536, 22.783], [6.243, 5.784, 24.545], [2.293, 7.533, 24.178], [6.29, 7.532, 22.586], [1.042, 7.536, 22.594], [5.277, 5.813, 21.038], [3.763, 0.536, 22.781], [2.435, 4.029, 18.919], [7.727, 0.508, 18.847], [2.298, 0.533, 24.179], [2.254, 9.48, 20.325], [6.544, 7.373, 20.57], [9.33, 2.446, 17.007], [10.268, 2.245, 20.96], [7.509, 2.34, 20.613], [0.996, 5.788, 24.546], [5.411, 7.635, 18.95], [8.686, 5.786, 24.597], [4.877, 5.783, 23.07], [6.02, 8.065, 17.06], [6.247, 2.286, 24.541], [10.27, 9.309, 20.907], [0.392, 5.772, 20.789], [1.066, 7.654, 20.35], [10.298, 7.744, 18.831], [9.016, 0.533, 22.788], [1.042, 0.532, 22.598], [6.291, 0.533, 22.588], [8.964, 9.35, 19.113], [10.127, 5.787, 23.073], [5.033, 4.349, 18.842], [3.693, 3.253, 11.85], [6.276, 5.007, 14.45], [8.195, 6.442, 14.126], [4.846, 6.531, 14.11], [9.976, 1.095, 13.781], [7.034, 3.381, 12.972], [1.758, 10.114, 11.557], [5.483, 10.057, 13.942], [8.451, 4.962, 16.21], [5.394, 1.956, 12.632], [1.099, 2.757, 17.271], [7.86, 8.04, 17.909], [10.578, 3.756, 11.137], [1.187, 5.061, 14.676], [5.377, 2.28, 17.529], [6.347, 10.077, 16.341], [10.294, 3.753, 19.005], [6.708, 8.036, 14.955], [7.769, 5.883, 20.174], [2.692, 3.676, 15.995], [0.551, 9.802, 13.392], [3.174, 0.705, 12.923], [2.756, 6.613, 15.288], [1.366, 8.352, 14.656], [2.991, 5.748, 17.461], [6.636, 6.593, 12.289], [6.213, 4.168, 16.707], [9.403, 5.692, 18.2], [2.322, 2.096, 20.475]]}, "notes_on_the_results": {"known_limit": "Where our DFT code holds a lanthanide's 4f shell in the core, it uses pslibrary's PAW files with an added f projector. That projector was set by agreement with VASP, so a repeat in VASP isn't wholly independent. "}, "run_times": ["melt and quench of 2 cells with the learned potential PET-MAD, 64 runs (174 atoms): 2,714 to 5,619 s each on 4 vCPUs (AMD EPYC, Intel Xeon).", "r²SCAN relaxation in our DFT code, 128 runs (174 atoms): 144 to 793 s each on 16 vCPUs (AMD EPYC, Intel Xeon).", "HSE06 single point in our DFT code, 4 runs (174 atoms): 538 to 1,112 s each on 16 vCPUs (AMD EPYC, Intel Xeon)."]}